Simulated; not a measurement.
{"material": "amorphous Sn₇₃Al₂₇ oxide", "nominal_atomic_percent": {"Al": 9.42, "O": 65.1, "Sn": 25.48}, "how_its_cells_were_made": "The learned potential PET-MAD-S 1.6 cooled 6 melts of about 102 atoms (starting temperature 3400 to 3900 K) at 75 to 86 K/ps, with its pressure corrected to DFT's, to 45% of their starting temperature, and then to 300 K in a few ps. VASP, in r²SCAN+rVV10 without spin, then relaxed each glass's atoms and volume at 0 K. Springs kept the hot anions from pairing. So fast a quench leaves more disorder than a real glass has, and the composition may really crystallise or unmix.", "cell": "Number 1 of 6. One cell's values scatter about the glass's.", "atoms_in_the_cell": {"Al": 10, "O": 67, "Sn": 26}, "structure": {"method": "A learned potential's quench, last relaxed in r²SCAN+rVV10 by our DFT code.", "cubic_cell_side_angstrom": 10.941, "positions_angstrom": {"Al": [[8.95, 2.75, 9.12], [3.16, 1.98, 0.09], [6.34, 0.67, 3.05], [3.26, 7.61, 7.12], [0.29, 6.85, 5.82], [7.41, 10.59, 5.82], [5.8, 9.7, 7.91], [10.86, 3.42, 3.47], [3.94, 10.32, 1.87], [9.49, 2.04, 6.22]], "O": [[9.99, 1.59, 9.9], [9.38, 4.35, 3.37], [4.83, 1.08, 3.99], [1.05, 9.44, 2.55], [1.4, 4.35, 3.24], [4.0, 9.47, 0.35], [9.08, 7.23, 3.65], [4.71, 5.62, 8.47], [7.58, 9.88, 7.49], [9.05, 9.79, 1.94], [3.51, 9.66, 3.41], [10.83, 6.92, 1.32], [4.86, 10.92, 8.81], [10.68, 2.65, 5.1], [1.02, 9.96, 7.97], [0.13, 4.33, 0.77], [1.29, 8.57, 10.7], [7.7, 6.93, 8.24], [2.45, 5.78, 10.74], [8.37, 2.95, 0.96], [7.21, 2.41, 8.96], [10.65, 1.95, 2.48], [8.91, 9.91, 5.09], [8.05, 1.27, 2.99], [8.93, 4.42, 9.66], [2.87, 7.92, 8.88], [0.31, 8.41, 5.0], [10.44, 6.42, 9.18], [8.18, 6.74, 0.2], [3.2, 3.4, 1.2], [7.38, 3.74, 4.94], [5.64, 10.65, 1.77], [2.9, 0.81, 1.62], [5.66, 10.62, 6.35], [7.5, 0.65, 0.07], [2.35, 0.85, 9.89], [2.61, 7.16, 2.15], [5.03, 8.21, 7.41], [2.22, 1.92, 3.8], [2.17, 3.73, 6.13], [1.51, 2.0, 7.8], [4.03, 6.29, 6.08], [1.59, 6.41, 4.61], [9.8, 5.8, 6.05], [4.84, 6.68, 0.23], [5.98, 4.44, 0.12], [10.2, 0.7, 7.13], [7.83, 1.41, 6.05], [3.47, 3.12, 9.59], [5.93, 2.43, 2.21], [6.68, 10.2, 4.14], [0.08, 0.08, 0.84], [7.15, 4.77, 7.29], [0.81, 0.14, 4.85], [6.52, 8.06, 2.3], [9.86, 9.17, 10.03], [6.54, 9.08, 9.62], [1.44, 7.03, 7.14], [6.89, 6.88, 5.44], [4.84, 2.64, 7.05], [3.03, 8.8, 5.69], [4.91, 1.48, 10.87], [3.09, 0.68, 6.39], [10.0, 8.39, 7.43], [7.02, 5.22, 2.74], [9.31, 3.27, 7.46], [4.35, 4.31, 3.82]], "Sn": [[1.56, 1.89, 5.76], [9.03, 5.43, 7.89], [2.05, 8.26, 3.88], [7.99, 8.84, 3.41], [9.21, 0.98, 1.21], [9.8, 5.65, 0.07], [5.74, 10.53, 10.68], [10.67, 8.95, 1.0], [10.62, 9.91, 6.15], [3.6, 1.57, 8.2], [0.74, 8.07, 8.76], [1.52, 5.48, 1.61], [6.55, 6.42, 1.23], [7.67, 3.3, 2.93], [0.55, 0.69, 8.96], [6.72, 2.91, 6.87], [4.22, 4.88, 10.16], [2.97, 5.02, 4.99], [6.59, 2.56, 0.02], [1.1, 0.52, 2.74], [8.42, 8.66, 8.81], [3.13, 7.75, 10.89], [8.18, 5.71, 4.52], [3.93, 2.63, 2.92], [5.91, 6.41, 7.11], [4.14, 10.46, 5.17]]}}, "density": {"method": "The volume that VASP's r²SCAN+rVV10 gave after the learned potential's quench.", "known_error": "It was 4% from the measured density (root mean square) in 45 oxide glasses and dense films.", "g_per_cm3": 5.62}, "thermal_conductivity": {"method": "Calculated by the harmonic theory of Allen and Feldman, in r²SCAN+rVV10 without spin, by our plane-wave PAW DFT code. That relaxed the cell's atoms again at its volume, to 0.003 eV/Å, and found its force constants by perturbation theory, at 500 eV and Γ. They were interpolated to 4×4×4 wavevectors, with the long-ranged forces of the Born charges. A mode's diffusivity sums its couplings to the others by the heat flux, and we gave that sum's delta function a Gaussian's standard deviation of 1.2 meV, which is four spacings of the lower half of the modes. The modes have Bose–Einstein statistics, and the structure is frozen at every temperature. Anharmonicity, the long free paths of sound waves, any electrons' heat and a film's interfaces are left out.", "known_error": "It usually reads low, and it failed its check on films. For about 55 bulk oxide glasses at room temperature, it gave a median 0.8 of the measured value, and 0.65 to 1.1 for eight in ten. About a quarter of those were measured as diffusivities, which we multiplied by our own heat capacities. For 19 oxide and nitride films the median was 0.8 too, but that range was 0.5 to 1.6, and it predicted the changes between one laboratory's films no better than assuming none. In–Zn and In–Ga–Zn oxides read 0.45 to 0.75, and no oxide of Hf or Zr could be checked. Other temperatures are nearly unchecked, and the cold values can be much lower still, as Si₃N₄'s was at 100 K.", "at_300_k_w_per_m_k": 0.752, "along_x_y_and_z_at_300_k_w_per_m_k": [0.737, 0.733, 0.786], "by_temperature_w_per_m_k": {"100 K": 0.39, "150 K": 0.529, "200 K": 0.629, "250 K": 0.7, "300 K": 0.752, "400 K": 0.818, "500 K": 0.855, "600 K": 0.877}}, "dielectric_response": {"method": "Perturbation theory in r²SCAN+rVV10 by our DFT code, on a shifted 2×2×2 mesh, with the ions' part from the harmonic modes at Γ. One soft mode can dominate that part in a cell.", "known_error": "These weren't themselves checked against measurements. In 356 oxide cells both constants were a median 2% above those of a method in VASP, whose static constant erred by about 25% against measured oxides. That one was 1.6 to 1.8 times too high for five of nine films with much La or Zr, and only 0.4 to 0.6 of the four highest measured constants, those of Nb₂O₅, SrTa₂O₆, LaLuO₃ and a bismuth borate.", "electronic_dielectric_constant": 3.8, "static_dielectric_constant": 12.3, "mean_born_charges_e": {"Al": 2.89, "O": -1.99, "Sn": 4.03}}, "run_times": ["r²SCAN+rVV10 relaxation, perturbation theory with a field and Allen–Feldman sums in our DFT code (103 atoms): 478 s on 16 vCPUs (AMD EPYC)."]}